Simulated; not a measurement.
{"material": "amorphous C₄₃Si₃₆H₂₁ at 2.476 g/cm³", "family": "covalent amorphous films", "design": {"base": "C", "second": "Si", "second_percent": 36, "third": "H", "third_percent": 21, "fourth": null, "fourth_percent": 0, "packing": 101}, "nominal_atomic_percent": {"C": 43.0, "H": 21.0, "Si": 36.0}, "method": "One cell of this glass, which learned potentials quenched from the melt and DFT then relaxed. One cell's values scatter about the glass's. Springs hindered gas molecules from forming while it was hot, and where there is Si they also hinder any O from bonding to C or H. The density is an input. So fast a quench leaves far more dangling bonds than a real film has, and the composition may really crystallise or unmix. VASP then calculated the cells in r²SCAN+rVV10 at one k-point, without spin. A cell counts as relaxed if no force is over 0.15 eV/Å. A learned potential proposes how the ions follow a strain or a field, and directions in which it slides are pinned. That can leave one cell's modulus a fifth too high. The moduli are Voigt's averages, an upper bound. Neighbours are counted within 0.4 Å of the sum of their covalent radii but not across four-membered rings, and their means are over the atoms other than hydrogen. The mean bond length averages each kind of bond's median, and leaves out bonds to hydrogen. The formation energy is from the elements' crystals and molecules, whose runs had their own cutoff and k-meshes, with no correction. The electrons' responses are plain r²SCAN's. The spectrum is of independent electrons on a finer mesh, with the empty bands raised by HSE06's shift. The index is at 633 nm, from ε∞ in a finite field, with that spectrum's dispersion. A defect's absorption can pull a cell's index below √ε∞.", "check_against_measurements": {"summary": "Against measurements on deposited films, at their measured densities, this method's mean error, and its root-mean-square error in a change, were: Young's modulus 15% high and 31% (9 cases, and 4 with no value); index 31% high and 76% (10 cases, and 7 with no value); dielectric constant κ 4% low and 23% (13 cases, and 1 with no value). Over amorphous materials of all sorts, they were 1% high and 2% for 50 bond lengths, and 1% high and 13% for 53 coordination numbers. The index did no better than predicting no change. No formation energy or thermal conductivity was compared.", "properties": {"Young's modulus": {"bar": "missed, with an error in a change of 31%, against a bar of 22% and 143% for predicting no change", "least_change_taken_as_resolved": "37%"}, "dielectric constant κ": {"bar": "missed, with an error in a change of 23%, against a bar of 15% and 40% for predicting no change", "least_change_taken_as_resolved": "27%"}, "mean bond length": {"bar": "missed, with an error in a change of 2.7% among films, against a bar of 2% and 22% for predicting no change", "least_change_taken_as_resolved": "4%"}, "mean coordination number": {"bar": "missed, with an error in a change of 13% (15% among films), against a bar of 10% and 69% for predicting no change", "least_change_taken_as_resolved": "17%"}}, "failed": {"refractive index": "an error in a change of 76%, against a bar of 3.5% and 18% for predicting no change"}}, "atoms_in_the_cell": {"C": 49, "H": 24, "Si": 41}, "density_g_per_cm3": 2.476, "youngs_modulus_gpa": 210.048, "mean_coordination": 3.867, "mean_bond_length_angstrom": 1.871, "formation_energy_ev_per_atom": 0.153, "pressure_gpa": -0.663, "bulk_modulus_gpa": 115.422, "shear_modulus_gpa": 87.762, "failures": [], "structure_from_the_learned_potential": {"cubic_cell_side_angstrom": 10.577, "positions_angstrom": {"C": [[7.953, 8.111, 7.192], [5.282, 6.857, 10.431], [2.836, 2.999, 8.43], [6.087, 3.753, 8.714], [7.721, 7.821, 1.547], [8.631, 3.455, 0.438], [4.037, 1.288, 10.516], [8.133, 0.273, 8.014], [0.623, 9.915, 3.809], [6.424, 9.823, 10.081], [0.779, 1.535, 6.296], [3.488, 2.382, 5.318], [5.634, 0.377, 4.67], [8.382, 2.575, 3.266], [10.357, 2.535, 8.923], [7.131, 3.223, 3.899], [9.312, 3.212, 8.307], [10.507, 7.089, 5.097], [5.852, 8.04, 4.347], [8.413, 1.212, 5.515], [9.519, 10.326, 1.666], [1.505, 4.539, 6.146], [7.303, 9.621, 7.277], [4.733, 0.754, 7.735], [9.035, 1.492, 4.157], [0.378, 6.957, 8.023], [2.944, 9.966, 6.025], [5.367, 7.703, 5.58], [8.128, 6.014, 3.548], [1.315, 7.737, 8.672], [3.669, 7.136, 0.224], [4.15, 4.142, 0.33], [8.851, 0.748, 0.691], [9.485, 8.913, 9.724], [1.046, 1.708, 1.199], [10.412, 7.358, 1.932], [8.368, 9.126, 4.495], [4.104, 8.655, 8.166], [5.111, 5.594, 2.801], [6.0, 1.732, 1.756], [10.469, 9.621, 6.774], [3.561, 5.647, 8.416], [4.176, 2.76, 4.032], [1.972, 9.635, 0.934], [2.508, 7.606, 3.091], [1.686, 0.26, 8.895], [4.857, 9.303, 1.721], [9.353, 4.776, 0.834], [3.413, 2.792, 2.737]], "H": [[3.192, 7.752, 3.926], [7.448, 1.125, 7.926], [9.372, 3.445, 7.248], [7.29, 3.489, 4.948], [7.922, 2.087, 5.956], [8.529, 6.27, 9.18], [2.602, 7.234, 6.232], [7.136, 5.662, 6.191], [0.631, 6.923, 1.318], [2.538, 6.534, 2.901], [1.35, 9.031, 0.26], [10.466, 4.701, 3.835], [1.501, 4.81, 10.155], [9.854, 5.174, 10.523], [10.208, 4.509, 1.469], [1.154, 4.222, 2.278], [2.747, 5.027, 4.178], [6.915, 9.871, 2.83], [7.074, 4.615, 1.596], [3.921, 3.056, 6.088], [6.325, 3.668, 7.634], [9.167, 3.321, 3.11], [10.047, 1.87, 4.318], [9.185, 4.81, 5.808]], "Si": [[5.357, 0.241, 0.714], [9.539, 5.566, 4.58], [5.42, 5.716, 8.799], [4.244, 0.735, 5.871], [3.166, 10.251, 7.912], [7.245, 10.328, 5.479], [5.799, 1.968, 3.642], [8.212, 10.322, 9.787], [1.61, 2.855, 2.64], [2.808, 4.438, 7.313], [9.375, 8.614, 1.02], [0.73, 7.986, 3.517], [9.616, 0.706, 6.828], [4.594, 5.67, 1.075], [7.511, 7.768, 3.505], [0.913, 6.19, 6.391], [9.371, 10.341, 3.516], [6.522, 6.843, 6.864], [1.307, 1.904, 8.069], [9.115, 7.503, 8.554], [6.184, 8.286, 0.618], [3.763, 8.316, 6.342], [4.393, 2.623, 1.192], [5.692, 9.76, 8.347], [5.554, 9.601, 3.373], [3.245, 8.436, 1.523], [8.819, 6.288, 1.842], [7.852, 3.584, 9.344], [3.922, 4.505, 3.49], [4.494, 2.209, 8.891], [6.747, 4.871, 3.02], [2.865, 4.411, 9.743], [1.194, 10.359, 5.589], [10.052, 2.127, 0.152], [3.117, 7.336, 9.047], [0.459, 9.403, 8.635], [0.784, 10.566, 2.017], [7.813, 2.126, 1.511], [2.303, 0.667, 0.048], [1.564, 2.855, 5.227], [9.368, 8.397, 5.9]]}}, "structure_relaxed_by_dft": {"cubic_cell_side_angstrom": 10.577, "positions_angstrom": {"C": [[7.929, 8.116, 7.213], [5.294, 6.852, 10.4], [2.842, 2.988, 8.422], [6.118, 3.74, 8.696], [7.715, 7.82, 1.536], [8.649, 3.462, 0.436], [4.027, 1.285, 10.525], [8.141, 0.283, 8.009], [0.613, 9.91, 3.822], [6.423, 9.843, 10.09], [0.769, 1.531, 6.291], [3.479, 2.387, 5.346], [5.62, 0.37, 4.644], [8.406, 2.605, 3.257], [10.395, 2.566, 8.932], [7.146, 3.244, 3.877], [9.356, 3.2, 8.294], [10.494, 7.091, 5.114], [5.8, 7.997, 4.323], [8.39, 1.239, 5.503], [9.511, 10.331, 1.671], [1.491, 4.525, 6.156], [7.299, 9.628, 7.281], [4.741, 0.764, 7.732], [9.034, 1.507, 4.154], [0.36, 6.941, 8.029], [2.945, 9.955, 6.03], [5.365, 7.686, 5.588], [8.117, 6.025, 3.555], [1.317, 7.721, 8.647], [3.663, 7.113, 0.211], [4.173, 4.124, 0.309], [8.853, 0.76, 0.679], [9.477, 8.913, 9.733], [1.05, 1.719, 1.227], [10.4, 7.359, 1.945], [8.352, 9.139, 4.511], [4.123, 8.664, 8.185], [5.102, 5.626, 2.792], [6.011, 1.719, 1.764], [10.46, 9.615, 6.782], [3.59, 5.633, 8.378], [4.217, 2.804, 4.088], [1.967, 9.639, 0.94], [2.495, 7.577, 3.076], [1.669, 0.251, 8.891], [4.839, 9.296, 1.704], [9.375, 4.786, 0.842], [3.443, 2.849, 2.757]], "H": [[3.214, 7.655, 3.899], [7.46, 1.15, 7.917], [9.424, 3.417, 7.225], [7.287, 3.548, 4.926], [7.927, 2.123, 5.965], [8.508, 6.258, 9.197], [2.668, 7.225, 6.243], [7.181, 5.656, 6.189], [0.633, 6.925, 1.342], [2.465, 6.508, 2.839], [1.332, 9.029, 0.28], [10.454, 4.686, 3.857], [1.517, 4.832, 10.115], [9.887, 5.201, 10.537], [10.223, 4.517, 1.492], [1.15, 4.247, 2.264], [2.717, 5.048, 4.176], [6.904, 9.802, 2.846], [7.093, 4.641, 1.553], [3.899, 3.033, 6.152], [6.338, 3.651, 7.605], [9.191, 3.356, 3.104], [10.051, 1.877, 4.342], [9.167, 4.825, 5.839]], "Si": [[5.35, 0.244, 0.725], [9.516, 5.559, 4.586], [5.435, 5.706, 8.791], [4.241, 0.733, 5.865], [3.176, 10.25, 7.915], [7.226, 10.339, 5.478], [5.806, 1.978, 3.648], [8.204, 10.325, 9.785], [1.639, 2.895, 2.639], [2.804, 4.422, 7.309], [9.364, 8.618, 1.028], [0.725, 7.978, 3.528], [9.603, 0.7, 6.787], [4.591, 5.675, 1.061], [7.491, 7.779, 3.502], [0.85, 6.147, 6.398], [9.361, 10.343, 3.526], [6.529, 6.821, 6.857], [1.34, 1.893, 8.048], [9.079, 7.508, 8.572], [6.168, 8.295, 0.611], [3.782, 8.313, 6.353], [4.401, 2.627, 1.208], [5.691, 9.777, 8.356], [5.516, 9.569, 3.367], [3.233, 8.42, 1.514], [8.812, 6.286, 1.85], [7.864, 3.552, 9.341], [3.936, 4.533, 3.549], [4.498, 2.208, 8.908], [6.739, 4.886, 2.98], [2.891, 4.396, 9.736], [1.193, 10.342, 5.597], [10.072, 2.135, 0.178], [3.137, 7.324, 9.02], [0.436, 9.394, 8.631], [0.776, 10.562, 2.027], [7.817, 2.135, 1.519], [2.296, 0.662, 0.045], [1.568, 2.861, 5.216], [9.343, 8.393, 5.909]]}}, "run_times": ["melt and quenches on learned NEPs in LAMMPS, and an anneal on PET-MAD-S 1.6, 6 runs (114 to 116 atoms): 4,704 to 4,871 s each on 4 vCPUs (AMD EPYC).", "r²SCAN+rVV10 relaxation in VASP, 6 runs (114 to 116 atoms): 306 to 558 s each on 16 vCPUs (AMD EPYC).", "r²SCAN response to a field in VASP, with no result, 2 runs: 52 to 77 s each on 16 vCPUs (AMD EPYC, Intel Xeon).", "r²SCAN+rVV10 elastic constants in VASP, 6 runs (114 to 116 atoms): 592 to 1,131 s each on 16 vCPUs (AMD EPYC, Intel Xeon).", "HSE06 levels in VASP, 4 runs (114 to 116 atoms): 85 to 640 s each on 16 vCPUs (AMD EPYC, Intel Xeon).", "r²SCAN optical spectrum in VASP, 4 runs (114 to 116 atoms): 251 to 632 s each on 16 vCPUs (AMD EPYC, Intel Xeon).", "r²SCAN response to a field in VASP, 2 runs (114 atoms): 562 to 631 s each on 16 vCPUs (Intel Xeon).", "r²SCAN+rVV10 force constants in VASP, 2 runs (114 atoms): 346 to 650 s each on 16 vCPUs (AMD EPYC)."]}